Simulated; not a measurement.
{"formula": "Ce3ZnAlS7", "space_group": "P6_3", "property": "Bader charges", "method": {"name": "r²SCAN, with Bader's analysis of the density", "program": "our DFT code", "known_error": "In our tests on over 100 crystals, our DFT code's and VASP's mean charges of an element differed by 0.01 e in the median, and by about 0.3 e at most, in perchlorates, where our DFT code's match a calculation with all the electrons."}, "notes": ["Sites are numbered by element in the order of the structure's list, and are given only where an element's atoms differ by 0.05 e or more.", "A Bader charge is not an oxidation state: in a salt it's usually smaller, and in an alloy it also counts how the atoms share the space.", "Our own script averages the atoms' charges, and gives any maximum of the density on a bond between two like atoms of a non-metal or metalloid to those atoms.", "The remaining notes are on the crystal's structure and ground state.", "r²SCAN leaves the 4f electron of trivalent Ce at the Fermi level, which can make an insulator a metal. A partly filled 4f shell has several states in r²SCAN, and a calculation can end in one that is up to 0.1 eV per atom above the lowest.", "r²SCAN can choose the wrong magnetic order, or give one to a crystal that really has none."], "caution": "The crystal's structure or ground state is in some doubt; see the notes after the results.", "structure": {"cell": {"a": 10.173, "c": 6.102}, "sites": [["Ce", "6c", 0.1392, 0.3757, 0], ["Zn", "2a", 0, 0, 0.0753], ["Al", "2b", "1/3", "2/3", 0.4187], ["S", "2b", "1/3", "2/3", 0.7839], ["S", "6c", 0.0957, 0.2506, 0.5396], ["S", "6c", 0.1018, 0.5816, 0.2702]], "relaxed_in": "r²SCAN", "starting_structure": "a calculated one from the Materials Project"}, "values": {"mean_charges_e": {"Ce": 1.94, "Zn": 0.78, "Al": 2.35, "S": -1.28}, "charges_of_unlike_sites_e": {"S1": -1.4, "S2": -1.14, "S3": -1.37}, "mean_basin_volumes_Å3": {"Ce": 20.2, "Zn": 12.9, "Al": 5.0, "S": 27.9}}, "ground_state": {"method": "r²SCAN", "program": "our DFT code", "energy_above_hull_meV_per_atom": 17, "magnetic_order": "ferromagnetic", "kind_of_order_is_decided_in_this_method": false}, "notes_on_the_results": {"notes": ["The remaining notes are on the crystal's structure and ground state.", "The crystal's relaxation moved far from the starting structure.", "The magnetic order is undecided, since the lowest states are too close to rank with confidence.", "Beside the open 4f shell of trivalent Ce, the gap in r²SCAN usually opens at the 4f levels, and one of this size was typically a third of HSE06's in our tests."]}, "run_times": {"this_property": ["Our DFT code, r²SCAN single point with Bader charges (24 atoms, 96 k-points, spin-polarised): 14 min on 16 vCPUs (AMD EPYC)."]}}